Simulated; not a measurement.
{"formula": "BaCa2Mg", "space_group": "P4/mmm", "property": "plasma frequency and Fermi velocity", "method": {"name": "r²SCAN", "program": "The DFT code and BoltzTraP2 26.3.1", "known_error": "In our tests on 28 metals, its plasma frequencies missed the measured ones by 13% in the median and were mostly too high, most of all in the magnets Fe and FeSn, at 1.7 and 2.6 times the measured."}, "notes": ["BoltzTraP2 interpolated the bands from 1020 irreducible k-points. The sums over the Fermi surface are at 300 K, without spin–orbit coupling. The plasma frequency is Drude's, unscreened. All electrons are taken to have one mean free path λ, which isn't calculated. Correlations that make electrons heavier are left out.", "These are the figures of the magnetic order that is given, and can change much with that order."], "caution": "The crystal's structure or ground state is in some doubt; see the notes after the results.", "values": {"plasma_frequency_eV": 2.77, "rms_fermi_velocity_1e5_m_per_s": 3.83, "resistivity_times_mean_free_path_1e-16_ohm_m2": 27.8, "lowest_plasma_frequency_eV": 1.37, "highest_plasma_frequency_eV": 3.26, "resistivity_times_mean_free_path_along_best_axis_1e-16_ohm_m2": 20.9, "resistivity_times_mean_free_path_along_worst_axis_1e-16_ohm_m2": 83.1}, "structure": {"cell": {"a": 3.996, "c": 10.66}, "sites": [["Ba", "1a", 0, 0, 0], ["Ca", "2h", 0.5, 0.5, 0.3128], ["Mg", "1b", 0, 0, 0.5]], "relaxed_in": "r²SCAN", "starting_structure": "a calculated one from the Alexandria database"}, "ground_state": {"method": "r²SCAN", "program": "dft", "energy_above_hull_meV_per_atom": 44, "magnetic_order": "antiferromagnetic"}, "notes_on_the_results": {"notes": ["The plasma frequency is 3.26 eV in the ab plane and 1.37 along c, with a root mean square of 2.77. On their own k-mesh, these sums have 0.85 states per eV and atom at the Fermi level.", "The resistivity times λ is 20.9 × 10⁻¹⁶ Ω m² in the ab plane and 83.1 along c, with a harmonic mean of 27.8.", "The remaining notes are on the crystal's structure and ground state.", "Another structure of this formula, one from Alexandria in space group P4mm, lies 13 meV per atom below the crystal.", "Only some starts reach its moments, and DFT often gives such a metal moments that the real one lacks, so this one's may not be real."]}, "run_times": {"this_property": ["r²SCAN single point with band energies, 9 runs (8 atoms, 648 k-points, spin-polarised): from 47 s (bands at 77 k-points) to 2.5 min (bands at 429 k-points) on 16 vCPUs (Intel Xeon), summing to 14 min.", "BoltzTraP2, band interpolation and Boltzmann transport, 5 runs (8 atoms, 16 bands): from 5 s (77 irreducible k-points) to 16 s (1,020 irreducible k-points) on 4 vCPUs (AMD EPYC), summing to 43 s.", "Together these used 3.9 vCPU-hours."]}}